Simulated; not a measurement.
{"formula": "Ag2CdSiO4", "space_group": "I-4", "property": "band gap", "method": {"name": "HSE06, without phonons or spin–orbit coupling, but for the values that name the coupling", "program": "dft", "known_error": "In our tests on 80 compounds of Cu or Ag, HSE06 missed the measured gap by 0.35 eV on average, and was usually too narrow."}, "notes": ["Coordinates of k are in the reciprocal axes of the conventional cell."], "structure": {"cell": {"a": 5.837, "c": 6.243}, "sites": [["Ag", "2a", 0, 0, 0], ["Ag", "2c", 0, 0.5, 0.25], ["Cd", "2b", 0, 0, 0.5], ["Si", "2d", 0, 0.5, 0.75], ["O", "8g", 0.1512, 0.3277, 0.5978]], "relaxed_in": "r²SCAN", "starting_structure": "a calculated one from the Alexandria database"}, "values": {"band_gap_eV": 1.24, "gap_type": "indirect", "valence_top_at": "zone-boundary point k = (0, 0, 1)", "conduction_bottom_at": "Γ", "least_direct_gap_eV": 2.22, "least_direct_gap_at": "Γ", "band_gap_with_spin_orbit_eV": 1.23}, "ground_state": {"method": "r²SCAN", "program": "dft", "energy_above_hull_meV_per_atom": 73, "band_gap_eV": 0.25, "magnetic_order": "none"}, "notes_on_the_results": {"notes": ["The gap with spin–orbit coupling is HSE06's, less the 0.01 eV that the coupling takes from the gap in r²SCAN on this structure."]}, "run_times": {"this_property": ["HSE06 single point (8 atoms, 6×6×6 k-mesh): 18 s on 16 vCPUs (AMD EPYC).", "r²SCAN+SOC single point with band energies (8 atoms, 192 k-points, with a search for the band edges over many further k-points): 15 s on 16 vCPUs (AMD EPYC).", "Together these used 8.8 vCPU-minutes.", "Of these, the runs added for a study of the band edges with spin–orbit coupling (methods run: r²SCAN+SOC) used 4.0 vCPU-minutes.", "A calculation may also rest on runs that weren't added for it."]}}